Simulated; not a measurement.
{"formula": "Zr(HPO4)2·H2O", "space_group": "P2_1/c", "property": "orbital make-up of the electronic states", "method": {"name": "r²SCAN+rVV10, with Löwdin's projections of the states", "program": "our DFT code", "known_error": "In our tests on 61 crystals, our DFT code and VASP agreed within 0.05 eV on a centre and 1 point on a share nine times in ten, but another choice of orbitals often changes a share by 10 to 60% of itself, and typically moves a centre by 0.1 eV, or by 0.3 for an early metal's d and 0.7 for a metal's p."}, "notes": ["Our DFT code projects the states on free atoms' orbitals, made orthogonal by Löwdin's method, and our own script averages over energy, so counts and shares are approximate.", "A shell's centre is the mean energy of the middle 80% of its filled states, over all its element's atoms, and its marks are the means around their 10% and 90% points. Its count includes its share of the bonds, so a formally empty shell has one too.", "What a shell has below the lowest energy that is counted, as in the 2s bands of N, O and F, is left out, so its count can be short.", "Energies are from the valence-band top, and states are counted down to −12 eV. A shell may have gaps between its marks, so its centre is a mean and needn't be a level. Weight in a distant band can pull a mark far out, and the centre too.", "The shares of the highest filled and the lowest empty state are means over any states that are degenerate with them. Those within 0.3 eV can differ, since a flatter band nearby can outweigh that state.", "The rest of the states lies in shells that aren't named, such as most elements' outer s, or in no orbital, as between the atoms. Most metals' empty p shells aren't projected on, so their neighbours' counts and shares take in part of that weight.", "The remaining notes are on the crystal's structure and ground state.", "The gap in r²SCAN+rVV10 is typically 20 to 30% too narrow, by our tests."], "caution": "The crystal's structure or ground state is in some doubt; see the notes after the results.", "structure": {"cell": {"a": 8.9, "b": 5.168, "c": 16.02, "beta": 111.43}, "sites": [["Zr", "4e", 0.24, 0.2455, 0.487], ["H", "4e", 0.1635, 0.0747, 0.2412], ["H", "4e", 0.2012, 0.6153, 0.2521], ["H", "4e", 0.3114, 0.7207, 0.831], ["H", "4e", 0.4251, 0.7374, 0.7307], ["P", "4e", -0.0044, 0.7452, 0.3827], ["P", "4e", 0.4718, 0.7393, 0.6067], ["O", "4e", 0.0504, 0.0251, 0.4017], ["O", "4e", 0.1025, 0.238, 0.2211], ["O", "4e", 0.1149, 0.1637, 0.0686], ["O", "4e", 0.1405, 0.5631, 0.406], ["O", "4e", 0.2642, 0.7258, 0.766], ["O", "4e", 0.3274, 0.5835, 0.0625], ["O", "4e", 0.3785, 0.1633, 0.4091], ["O", "4e", 0.4324, 0.038, 0.0723], ["O", "4e", 0.482, 0.2466, 0.7896]], "relaxed_in": "r²SCAN+rVV10", "starting_structure": "a calculated one from the Materials Project"}, "values": {"filled_shells": {"Zr 4d": {"electrons_per_atom": 1.7, "centre_eV": -3.68, "lower_mark_eV": -6.9, "upper_mark_eV": -1.0}, "H 1s": {"electrons_per_atom": 0.4, "centre_eV": -6.68, "lower_mark_eV": -8.4, "upper_mark_eV": -3.6}, "P 3p": {"electrons_per_atom": 1.1, "centre_eV": -4.94, "lower_mark_eV": -6.8, "upper_mark_eV": -2.4}, "O 2p": {"electrons_per_atom": 5.0, "centre_eV": -2.71, "lower_mark_eV": -6.6, "upper_mark_eV": -0.4}}, "shares_within_0.3_eV_of_the_valence_band_top_percent": {"O 2p": 98, "Zr 4d": 1, "the rest": 1}, "shares_within_0.3_eV_of_the_conduction_band_bottom_percent": {"Zr 4d": 81, "O 2p": 11, "P 3p": 3, "the rest": 5}, "shares_of_the_highest_filled_state_percent": {"O 2p": 98, "Zr 4d": 1, "the rest": 1}, "shares_of_the_lowest_empty_state_percent": {"Zr 4d": 80, "O 2p": 8, "P 3p": 5, "the rest": 6}}, "ground_state": {"method": "r²SCAN+rVV10", "program": "our DFT code", "energy_above_hull_meV_per_atom": 0, "magnetic_order": "none"}, "notes_on_the_results": {"notes": ["The remaining notes are on the crystal's structure and ground state.", "Learned potentials relaxed some other structures of this formula and put them higher, and DFT didn't calculate them, so one may still be lower."]}, "run_times": {"this_property": ["Our DFT code, r²SCAN+rVV10 single point with density of states (64 atoms, 45 k-points, 308-point k-mesh for the density of states): 2.2 min on 16 vCPUs (AMD EPYC)."]}}